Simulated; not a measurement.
{"formula": "La5GeSi2", "space_group": "I4/mcm", "property": "a calculation that gave no result", "of": {"calculation": "magnetocrystalline anisotropy", "settings": {"functional": "r2SCAN", "self-consistent": false}}, "method": {"name": "magnetocrystalline anisotropy, for the crystal as relaxed in r²SCAN", "program": "dft"}, "notes": ["The remaining notes are on the crystal's structure and ground state.", "r²SCAN can give a metal moments that are too large, or that the real one lacks, and can choose the wrong order."], "structure": {"cell": {"a": 8.045, "c": 14.108}, "sites": [["La", "4c", 0, 0, 0], ["La", "16l", 0.1784, 0.6784, 0.1463], ["Ge", "4a", 0, 0, 0.25], ["Si", "8h", 0.3885, 0.8885, 0]], "relaxed_in": "r²SCAN", "starting_structure": "a calculated one from the Alexandria database"}, "ground_state": {"method": "r²SCAN", "program": "dft", "energy_above_hull_meV_per_atom": 3, "magnetic_order": "ferromagnetic"}, "notes_on_the_results": {"notes": ["The anisotropy is not settled, since the spins' response to spin–orbit coupling could not be solved."]}, "run_times": {"this_calculation": ["r²SCAN single point with force-theorem magnetic anisotropy, stopped by an error (16 atoms, 5×5×5 k-mesh, spin-polarised): 83 s on 16 vCPUs (AMD EPYC)."]}}